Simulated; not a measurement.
{"formula": "BiInSnO6", "space_group": "P4_2nm", "property": "band gap under pressure", "method": {"name": "r²SCAN, from cells of slightly less and more volume with the shape and atoms relaxed, at 0 K", "program": "dft", "known_error": "In our tests of r²SCAN on nine mostly stiff crystals without moments, the gap's dE/d ln V was on average 1.0 eV from the measured one and its dE/dP 7 meV per GPa, though a soft crystal's error per GPa can be many times that."}, "notes": ["The slopes leave out spin–orbit coupling, which can change them.", "The remaining notes are on the crystal's structure and ground state.", "The gap of an oxide of Zn, Cd, In or tetravalent Sn in r²SCAN is often half the real one."], "structure": {"cell": {"a": 4.859, "c": 9.838}, "sites": [["Bi", "2a", 0, 0, 0], ["In", "2a", 0, 0, 0.3329], ["Sn", "2a", 0, 0, 0.666], ["O", "4c", 0.1889, 0.1889, 0.8306], ["O", "4c", 0.1939, 0.1939, 0.5055], ["O", "4c", 0.1991, 0.1991, 0.1628]], "relaxed_in": "r²SCAN", "starting_structure": "a calculated one from the Alexandria database"}, "values": {"gap_slope_with_pressure_meV_per_GPa": 46.6, "gap_slope_with_log_volume_eV": -7.95, "least_direct_gap_slope_with_log_volume_eV": -7.95, "hydrostatic_bulk_modulus_GPa": 171}, "ground_state": {"method": "r²SCAN", "program": "dft", "energy_above_hull_meV_per_atom": 26, "band_gap_eV": 0.31, "band_gap_with_spin_orbit_eV": 0.34, "magnetic_order": "none"}, "notes_on_the_results": {"notes": ["With 1% less and more volume (steps of 0.01 in ln V), and the shape and atoms relaxed, the pressure changes by +1.75 and −1.66 GPa, which is a bulk modulus of 171 GPa. Each 1% of volume changes a by 0.42% and c by 0.16%.", "The r²SCAN gap changes by +81 meV when squeezed and by −78 meV when stretched, so dE/d ln V is −7.95 eV and dE/dP is 46.6 meV per GPa.", "The gap stays direct, so the least direct gap has nearly the same slope."]}, "run_times": {"this_property": ["r²SCAN relaxation in a fixed cell, 5 runs (18 atoms, 192 k-points): from 11 s (1 step) to 20 s (4 steps) on 16 vCPUs (AMD EPYC), summing to 79 s.", "r²SCAN single point with band energies, 3 runs (18 atoms, 100 k-points, bands at 22 k-points): 15 to 16 s each on 4 vCPUs (AMD EPYC), summing to 47 s.", "Together these used 24 vCPU-minutes."]}}